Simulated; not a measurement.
{"formula": "Cs2MnSnBr6", "space_group": "Fm-3m", "property": "orbital make-up of the electronic states", "method": {"name": "r²SCAN+U+rVV10 (U = 1.7 eV on Mn), with Löwdin's projections of the states", "program": "our DFT code", "known_error": "In our tests on eleven compounds of Cr to Ni, VASP's U, which acts on other orbitals than our DFT code's, gave the d states 1 to 9 points more of the valence edge, in one made the lowest empty state another band's, and moved the d states' centre up by up to 0.4 eV and the anion's p down by up to 0.6 in the five where those were compared, while another choice of orbitals often changes a share by 10 to 60% of itself."}, "notes": ["Our DFT code projects the states on free atoms' orbitals, made orthogonal by Löwdin's method, and our own script averages over energy, so counts and shares are approximate.", "A shell's centre is the mean energy of the middle 80% of its filled states, over all its element's atoms, and its marks are the means around their 10% and 90% points. Its count includes its share of the bonds, so a formally empty shell has one too.", "Energies are from the valence-band top, and states are counted down to −12 eV, or −17 for Cs 5p, Sn 5s, Sn 5p and Br 4p. A shell may have gaps between its marks, so its centre is a mean and needn't be a level. Weight in a distant band can pull a mark far out, and the centre too.", "The U lowers the filled states of the shell that it acts on and raises the empty ones, so these figures depend on its size.", "The shares of the highest filled and the lowest empty state are means over any states that are degenerate with them. Those within 0.3 eV can differ, since a flatter band nearby can outweigh that state.", "The rest of the states lies in shells that aren't named, such as most elements' outer s, or in no orbital, as between the atoms. Most metals' empty p shells aren't projected on, so their neighbours' counts and shares take in part of that weight.", "The empty d shell of Cs isn't projected on, so the other atoms' shares take in part of that weight.", "These states are calculated without spin–orbit coupling, which would split Br 4p, Cs 5p and Sn 5p.", "The remaining notes are on the crystal's structure and ground state.", "In our tests on five chlorides and bromides, the gap in r²SCAN with a U was up to 1.5 eV too narrow.", "r²SCAN+U+rVV10 can choose the wrong magnetic order, or give one to a crystal that really has none."], "values": {"filled_shells": {"Cs 5p": {"electrons_per_atom": 6.0, "centre_eV": -7.88, "lower_mark_eV": -7.9, "upper_mark_eV": -7.8}, "Mn 3d": {"electrons_per_atom": 5.2, "centre_eV": -3.95, "lower_mark_eV": -4.8, "upper_mark_eV": -1.9}, "Sn 5s": {"electrons_per_atom": 1.9, "centre_eV": -5.19, "lower_mark_eV": -8.1, "upper_mark_eV": -0.4}, "Sn 5p": {"electrons_per_atom": 1.5, "centre_eV": null, "lower_mark_eV": null, "upper_mark_eV": -2.1}, "Br 4p": {"electrons_per_atom": 5.6, "centre_eV": -2.48, "lower_mark_eV": -4.4, "upper_mark_eV": -1.5}}, "shares_within_0.3_eV_of_the_valence_band_top_percent": {"Br 4p": 59, "Sn 5s": 24, "Mn 3d": 11, "Sn 5p": 2, "the rest": 3}, "shares_within_0.3_eV_of_the_conduction_band_bottom_percent": {"Sn 5p": 52, "Mn 3d": 11, "Br 4p": 6, "the rest": 30}, "shares_of_the_highest_filled_state_percent": {"Br 4p": 61, "Sn 5s": 25, "Mn 3d": 8, "Sn 5p": 2, "the rest": 3}, "shares_of_the_lowest_empty_state_percent": {"Sn 5p": 57, "Mn 3d": 4, "Br 4p": 3, "the rest": 36}}, "structure": {"cell": {"a": 11.146}, "sites": [["Cs", "8c", 0.25, 0.25, 0.25], ["Mn", "4a", 0, 0, 0], ["Sn", "4b", 0.5, 0.5, 0.5], ["Br", "24e", 0.2394, 0, 0]], "relaxed_in": "r²SCAN+U+rVV10 (U = 1.7 eV on Mn)", "starting_structure": "a calculated one from the Alexandria database"}, "ground_state": {"method": "r²SCAN+U+rVV10", "program": "our DFT code", "energy_above_hull_meV_per_atom": 17, "magnetic_order": "antiferromagnetic"}, "notes_on_the_results": {"notes": ["Part of Sn 5p lies far down, among the s bands, which pull its lower mark down to −14.8 eV, and can pull its centre too, which comes out at −5.30 eV, so neither is given as a value.", "The highest energy at which Cs 5p holds most of the states is −7.82 eV, and the next band begins 0.40 eV above that."]}, "run_times": {"this_property": ["Our DFT code, r²SCAN+U+rVV10 single point with density of states (20 atoms, 4×4×4 k-mesh, 9×9×9 k-mesh for the density of states, spin-polarised): 2.3 min on 16 vCPUs (Intel Xeon)."]}}